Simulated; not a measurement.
{"formula": "Ba2YCr3O8", "space_group": "P4/mmm", "property": "plasma frequency and Fermi velocity", "method": {"name": "r²SCAN+U (U = 1 eV on Cr)", "program": "The DFT code and BoltzTraP2 26.3.1", "known_error": "In our tests on 28 metals, its plasma frequencies missed the measured ones by 13% in the median and were mostly too high, most of all in the magnets Fe and FeSn, at 1.7 and 2.6 times the measured."}, "notes": ["BoltzTraP2 interpolated the bands from 300 irreducible k-points. The sums over the Fermi surface are at 300 K, without spin–orbit coupling. The plasma frequency is Drude's, unscreened. All electrons are taken to have one mean free path λ, which isn't calculated. Correlations that make electrons heavier are left out.", "These figures depend on the U, and this method can leave a real Mott insulator metallic.", "These are the figures of the magnetic order that is given, and can change much with that order.", "The remaining notes are on the crystal's structure and ground state.", "r²SCAN+U can choose the wrong magnetic order, or give one to a crystal that really has none."], "caution": "The crystal's structure or ground state is in some doubt; see the notes after the results.", "structure": {"cell": {"a": 3.92, "c": 11.508}, "sites": [["Ba", "2g", 0, 0, 0.3356], ["Y", "1a", 0, 0, 0], ["Cr", "1d", 0.5, 0.5, 0.5], ["Cr", "2h", 0.5, 0.5, 0.1588], ["O", "2e", 0, 0.5, 0.5], ["O", "2h", 0.5, 0.5, 0.3209], ["O", "4i", 0, 0.5, 0.1219]], "relaxed_in": "r²SCAN+U (U = 1 eV on Cr)", "starting_structure": "a calculated one from the Materials Project"}, "values": {"plasma_frequency_eV": 1.17, "rms_fermi_velocity_1e5_m_per_s": 2.42, "resistivity_times_mean_free_path_1e-16_ohm_m2": 102, "lowest_plasma_frequency_eV": 0.55, "highest_plasma_frequency_eV": 1.38, "resistivity_times_mean_free_path_along_best_axis_1e-16_ohm_m2": 71.7, "resistivity_times_mean_free_path_along_worst_axis_1e-16_ohm_m2": 702, "spin_polarisation_of_current_percent": 43}, "ground_state": {"method": "r²SCAN+U", "program": "dft", "energy_above_hull_meV_per_atom": 80, "magnetic_order": "ferrimagnetic"}, "notes_on_the_results": {"notes": ["The plasma frequency is 1.38 eV in the ab plane and 0.55 along c, with a root mean square of 1.17.", "The resistivity times λ is 71.7 × 10⁻¹⁶ Ω m² in the ab plane and 702 along c, with a harmonic mean of 102.", "The mean plasma frequency is 0.99 eV for the majority spin and 0.62 eV for the minority spin, which add in squares. In these sums the two spins have 0.03 and 0.09 states per eV and atom, with root-mean-square velocities of 4.21 and 1.48 × 10⁵ m/s. With one relaxation time, the current's spin polarisation is 43%, in favour of the majority spin.", "The remaining notes are on the crystal's structure and ground state.", "The crystal comes out as a metal with its U, which suits insulators: a U favours moments, and an order of charges or orbitals that would open a gap can be missed."]}, "run_times": {"this_property": ["r²SCAN+U single point with band energies, 5 runs (14 atoms, 600 k-points, spin-polarised): from 17 s (bands at 56 k-points) to 72 s (bands at 320 k-points) on 16 vCPUs (Intel Xeon), summing to 3.4 min.", "BoltzTraP2, band interpolation and Boltzmann transport, 3 runs (14 atoms, 5 bands): from 3 s (56 irreducible k-points) to 4 s (300 irreducible k-points) on 4 vCPUs (AMD EPYC), summing to 10 s.", "Together these used 56 vCPU-minutes."]}}